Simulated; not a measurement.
{"formula": "K2HfF6", "space_group": "Fm-3m", "property": "band gap", "method": {"name": "HSE06, without phonons or spin–orbit coupling, but for the values that name the coupling", "program": "dft", "known_error": "In our tests on 19 halides to which it gave over 6 eV, HSE06 was 2 eV narrower than the measured gap on average."}, "notes": ["The change that spin–orbit coupling makes to the gap is from HSE06 made self-consistent with it.", "The remaining notes are on the crystal's structure and ground state.", "A real form can lie above another if it is made at high pressure or temperature. DFT can also misrank two forms, as r²SCAN puts rutile above anatase, and hcp Co above bcc."], "structure": {"cell": {"a": 8.506}, "sites": [["K", "8c", 0.25, 0.25, 0.25], ["Hf", "4a", 0, 0, 0], ["F", "24e", 0.2342, 0, 0]], "relaxed_in": "r²SCAN", "starting_structure": "a calculated one from the Materials Project"}, "values": {"band_gap_eV": 9.32, "gap_type": "direct", "valence_top_at": "Γ", "conduction_bottom_at": "Γ", "least_direct_gap_eV": 9.32, "band_gap_with_spin_orbit_eV": 9.31, "least_direct_gap_with_spin_orbit_eV": 9.31}, "ground_state": {"method": "r²SCAN", "program": "dft", "energy_above_hull_meV_per_atom": 92, "band_gap_eV": 8.07, "band_gap_with_spin_orbit_eV": 8.06, "magnetic_order": "none"}, "notes_on_the_results": {"notes": ["The remaining notes are on the crystal's structure and ground state.", "The crystal lies 92 meV per atom above another structure of this formula, one from the Materials Project in space group C2/c."]}, "run_times": {"this_property": ["HSE06 single point with band energies (9 atoms, 3×3×3 k-mesh, bands at 3 k-points): 6 s on 16 vCPUs (AMD EPYC 9R45).", "HSE06 single point (9 atoms, 3×3×3 k-mesh): 9 s on 16 vCPUs (Intel Xeon).", "HSE06+SOC single point (9 atoms, 3×3×3 k-mesh): 38 s on 16 vCPUs (Intel Xeon).", "Together these used 14 vCPU-minutes."]}}